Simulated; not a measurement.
{"formula": "Tl3NpI2Br6", "space_group": "C2/m", "property": "Bader charges", "method": {"name": "r²SCAN+U (U = 1 eV on Np), with Bader's analysis of the density", "program": "our DFT code", "known_error": "In our tests on over 100 crystals, our DFT code's and VASP's mean charges of an element differed by 0.01 e in the median, and by about 0.3 e at most, in perchlorates, where our DFT code's match a calculation with all the electrons."}, "notes": ["Sites are numbered by element in the order of the structure's list, and are given only where an element's atoms differ by 0.05 e or more.", "A Bader charge is not an oxidation state: in a salt it's usually smaller, and in an alloy it also counts how the atoms share the space.", "Our own script averages the atoms' charges, and gives any maximum of the density on a bond between two like atoms of a non-metal or metalloid to those atoms.", "The values leave out spin–orbit coupling.", "The remaining notes are on the crystal's structure and ground state.", "The ground state's moments on neptunium are the spins alone, without the orbital moments that spin–orbit coupling brings. The real moments on neptunium, and their order, may be quite different, or they may vanish.", "With spin–orbit coupling a gap in r²SCAN+U is usually too narrow, so it needn't be nearer the real one than the gap without.", "r²SCAN+U can choose the wrong magnetic order, or give one to a crystal that really has none."], "structure": {"cell": {"a": 16.47, "b": 8.895, "c": 6.674, "beta": 91.59}, "sites": [["Tl", "2a", 0, 0, 0], ["Tl", "4f", 0.25, 0.25, 0.5], ["Np", "2d", 0, 0.5, 0.5], ["I", "4i", 0.1659, 0, 0.816], ["Br", "4i", 0.3607, 0, 0.2581], ["Br", "8j", 0.071, 0.2794, 0.2663]], "relaxed_in": "r²SCAN+U (U = 1 eV on Np)", "starting_structure": "a calculated one from the Alexandria database"}, "values": {"mean_charges_e": {"Tl": 0.71, "Np": 2.17, "I": -0.36, "Br": -0.59}, "charges_of_unlike_sites_e": {"Tl1": 0.76, "Tl2": 0.68}, "mean_basin_volumes_Å3": {"Tl": 32.0, "Np": 19.7, "I": 54.3, "Br": 41.1}}, "ground_state": {"method": "r²SCAN+U", "program": "our DFT code", "energy_above_hull_meV_per_atom": 80, "magnetic_order": "antiferromagnetic", "kind_of_order_is_decided_in_this_method": false}, "notes_on_the_results": {"notes": ["The basins leave out 4% of the cell, where the density is under 0.001 electrons per bohr³."]}, "run_times": {"this_property": ["Our DFT code, r²SCAN+U single point with Bader charges (24 atoms, 96 k-points, spin-polarised): 4.7 min on 16 vCPUs (Intel Xeon)."]}}